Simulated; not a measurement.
{"material": "amorphous Nb₀.₈Hf₀.₂O₁.₇₅N₀.₄₄ on GaN", "family": "amorphous insulators on GaN and silicon carbide", "design": {"channel": "GaN", "host": "Nb", "guest": "Hf", "share": 0.2, "nitrogen": 0.2}, "what": "one cell of amorphous Nb₀.₈Hf₀.₂O₁.₇₅N₀.₄₄", "formula": "Hf6Nb25N13O55", "method": "Quenched from the melt with the learned potential PET-MAD, which also gave the vibrations, and relaxed with its cell in r²SCAN (our DFT code). The gap with vibrations is from one snapshot, so its difference from the gap at rest is noisy. A gap is at Γ. It passes over one filled level for every 20 anions, and up to as many empty ones that are spread over fewer than ten atoms. Our DFT code is version 0.2.0, and VASP is version 6.6.1, in our patched build r10. PET-MAD gives forces in two ways, as the gradient of its energy and by a quicker direct prediction, which needn't agree with it. This cell was quenched with the gradient, and the glasses in the method's own check against measurements with the direct forces. The optical permittivity is from r²SCAN in VASP.", "check_against_measurements": {"summary": "Barriers for holes were compared with 18 photoemission values from three groups, mostly of simple oxides on GaN. A change of insulator within one group's values was 0.63 eV off, against 1.03 eV for predicting no change, but among the metal oxides alone it was hardly better than predicting no change. Barriers for electrons failed the same check (1.6 eV off, no better than no change), and oxynitrides, the interface's own dipole and the other properties are unchecked.", "properties": {"barrier for holes": {"bar": "missed, with an error in a change of 0.63 eV, where 0.5 was allowed and predicting no change gives 1.03", "least_change_taken_as_resolved": "0.65 eV"}}, "failed": {"barrier for electrons": "an error in a change of 1.63 eV, against a bar of 0.50 and 1.60 for predicting no change"}}, "known_limit": "Against 12 measured cases on GaN and SiC, ten of this method's conduction edges were within about 0.8 eV, as often high as low. MgO's was about 3 eV too low, and that of an oxide of Al and Ti 1.5 eV too high. So a change in the barrier for electrons between insulators was no better than predicting none.", "caveats": ["By our own rule, a cell is partly crystallised if its cations' strongest Bragg peak is over half a perfect crystal's. Glassy ones have 0.15 to 0.4 of it, and some lie between.", "The hybrid's gaps of these glasses can miss those of real films by about 2 eV either way. Silica's is 9.9 eV against a measured 8.9 (Afanas'ev and Stesmans, 2000), and MgO's barriers on GaN are 2.3 eV for holes and 0.1 for electrons, against a measured 1.2 and 2.8 (Supardan and colleagues, 2019)."], "quench_ps": 14.7, "partly_crystallised": false, "density_g_cm3": 4.889, "optical_permittivity_zz": 4.723, "gap_ev": {"r2scan": 2.739, "hse06": 3.561, "dielectric_dependent_pbe0": 4.017, "dielectric_dependent_pbe0_with_vibrations": 3.877}, "cations": {"Hf": {"anions_around": 5.5, "median_bond_angstrom": 2.083}, "Nb": {"anions_around": 5.52, "median_bond_angstrom": 1.993}}, "largest_force_left_ev_angstrom": 0.037, "structure_from_learned_potential": {"lattice_angstrom": [[11.493, 0.0, 0.0], [0.0, 11.493, 0.0], [0.0, 0.0, 11.493]], "sites_fractional": [["O", 0.8184, 0.8742, 0.109], ["Nb", 0.6759, 0.8692, 0.9918], ["Nb", 0.2161, 0.0364, 0.6401], ["Nb", 0.7849, 0.4301, 0.4027], ["O", 0.362, 0.687, 0.5796], ["O", 0.9732, 0.8255, 0.3392], ["O", 0.8783, 0.6488, 0.6981], ["Nb", 0.7854, 0.1095, 0.1144], ["Hf", 0.7324, 0.7324, 0.7483], ["O", 0.2568, 0.3546, 0.267], ["O", 0.026, 0.8024, 0.8445], ["N", 0.1914, 0.6524, 0.7125], ["Nb", 0.2111, 0.7508, 0.5664], ["Nb", 0.3517, 0.5764, 0.7113], ["O", 0.9361, 0.6727, 0.1636], ["O", 0.0415, 0.475, 0.77], ["O", 0.1492, 0.6813, 0.4371], ["O", 0.8836, 0.0388, 0.4412], ["Nb", 0.1085, 0.0744, 0.2286], ["N", 0.6113, 0.3491, 0.9329], ["Nb", 0.9339, 0.7606, 0.0332], ["Hf", 0.1394, 0.3322, 0.7193], ["O", 0.7269, 0.0649, 0.2771], ["O", 0.739, 0.2544, 0.1267], ["N", 0.3893, 0.3824, 0.4681], ["O", 0.0209, 0.3898, 0.1068], ["O", 0.4797, 0.9141, 0.3938], ["O", 0.7295, 0.8429, 0.3755], ["O", 0.9062, 0.5415, 0.4047], ["Nb", 0.9876, 0.437, 0.9638], ["N", 0.827, 0.8957, 0.6869], ["O", 0.3794, 0.2587, 0.8716], ["Nb", 0.0278, 0.6424, 0.7638], ["O", 0.6685, 0.034, 0.0289], ["O", 0.7939, 0.7573, 0.9265], ["N", 0.0605, 0.0335, 0.5938], ["N", 0.2253, 0.9678, 0.277], ["Nb", 0.3314, 0.9992, 0.3954], ["O", 0.0099, 0.0301, 0.8256], ["O", 0.4575, 0.263, 0.651], ["N", 0.0914, 0.2765, 0.8977], ["O", 0.1398, 0.3082, 0.5349], ["Nb", 0.6968, 0.0113, 0.7259], ["O", 0.7234, 0.446, 0.2548], ["O", 0.6765, 0.5793, 0.8048], ["O", 0.796, 0.1227, 0.7778], ["Hf", 0.9986, 0.1912, 0.5093], ["O", 0.6227, 0.7726, 0.6046], ["O", 0.2856, 0.3377, 0.0564], ["Hf", 0.4325, 0.6631, 0.0166], ["O", 0.9693, 0.6135, 0.9322], ["N", 0.654, 0.0257, 0.5518], ["Nb", 0.5375, 0.3791, 0.5603], ["N", 0.272, 0.9084, 0.5224], ["O", 0.3885, 0.1444, 0.067], ["O", 0.5489, 0.7928, 0.0507], ["O", 0.3302, 0.576, 0.1241], ["N", 0.8518, 0.2755, 0.4451], ["O", 0.5691, 0.5547, 0.0691], ["Nb", 0.7194, 0.4222, 0.8314], ["N", 0.6445, 0.8841, 0.8302], ["O", 0.4908, 0.515, 0.6387], ["O", 0.6106, 0.2786, 0.4356], ["O", 0.0675, 0.8543, 0.0529], ["O", 0.6786, 0.4836, 0.5067], ["Nb", 0.5276, 0.25, 0.8018], ["Nb", 0.9863, 0.9129, 0.702], ["Nb", 0.861, 0.9345, 0.3206], ["Nb", 0.6604, 0.4257, 0.092], ["N", 0.2328, 0.0273, 0.9482], ["Hf", 0.7212, 0.1525, 0.4291], ["O", 0.1221, 0.5521, 0.2434], ["O", 0.3715, 0.1684, 0.3199], ["Nb", 0.1839, 0.8795, 0.9229], ["O", 0.418, 0.612, 0.855], ["Nb", 0.2767, 0.2889, 0.422], ["O", 0.2943, 0.1283, 0.5115], ["Nb", 0.2488, 0.1906, 0.9489], ["O", 0.3013, 0.784, 0.9737], ["O", 0.873, 0.342, 0.8615], ["Nb", 0.2037, 0.4737, 0.1266], ["N", 0.6525, 0.3411, 0.7067], ["O", 0.28, 0.4323, 0.7163], ["O", 0.5233, 0.3368, 0.1701], ["O", 0.041, 0.7791, 0.6205], ["O", 0.2073, 0.9068, 0.7469], ["O", 0.0974, 0.1705, 0.3591], ["Nb", 0.3861, 0.2596, 0.1734], ["O", 0.8016, 0.4698, 0.0167], ["O", 0.5602, 0.0946, 0.7923], ["O", 0.9855, 0.2373, 0.6815], ["Nb", 0.6134, 0.8784, 0.4849], ["Nb", 0.953, 0.1818, 0.8499], ["Hf", 0.0146, 0.6489, 0.3272], ["O", 0.2225, 0.1671, 0.7457], ["O", 0.1585, 0.165, 0.1134], ["O", 0.1497, 0.5093, 0.9792], ["O", 0.9405, 0.0409, 0.2077], ["O", 0.9007, 0.1362, 0.0016]]}, "structure_after_r2scan": {"lattice_angstrom": [[11.536, -0.111, -0.144], [-0.111, 11.483, 0.138], [-0.144, 0.138, 11.428]], "sites_fractional": [["O", 0.8208, 0.8677, 0.1058], ["Nb", 0.6787, 0.8662, 0.9907], ["Nb", 0.2173, 0.0423, 0.6452], ["Nb", 0.7845, 0.4289, 0.4034], ["O", 0.3609, 0.6928, 0.5813], ["O", 0.9645, 0.8203, 0.3409], ["O", 0.8778, 0.649, 0.698], ["Nb", 0.7854, 0.1101, 0.113], ["Hf", 0.7338, 0.7307, 0.7466], ["O", 0.2553, 0.3515, 0.2633], ["O", 0.0277, 0.8024, 0.8466], ["N", 0.1942, 0.6547, 0.7178], ["Nb", 0.2109, 0.7573, 0.5706], ["Nb", 0.3554, 0.5782, 0.7111], ["O", 0.9381, 0.6682, 0.1628], ["O", 0.0409, 0.4771, 0.7681], ["O", 0.148, 0.6863, 0.4403], ["O", 0.8799, 0.0379, 0.4441], ["Nb", 0.1025, 0.0778, 0.228], ["N", 0.6129, 0.3479, 0.9296], ["Nb", 0.9354, 0.7593, 0.0318], ["Hf", 0.1361, 0.3371, 0.7176], ["O", 0.7246, 0.063, 0.2742], ["O", 0.7415, 0.2544, 0.1242], ["N", 0.3906, 0.3825, 0.4637], ["O", 0.0206, 0.3859, 0.1077], ["O", 0.4699, 0.9137, 0.3904], ["O", 0.7215, 0.8442, 0.3765], ["O", 0.912, 0.5353, 0.4061], ["Nb", 0.9872, 0.4371, 0.9638], ["N", 0.8289, 0.8975, 0.6885], ["O", 0.386, 0.2488, 0.8773], ["Nb", 0.0292, 0.6449, 0.7635], ["O", 0.6718, 0.0305, 0.0231], ["O", 0.7956, 0.757, 0.9233], ["N", 0.0622, 0.0372, 0.5947], ["N", 0.2159, 0.9709, 0.2829], ["Nb", 0.3289, 0.0039, 0.3967], ["O", 0.0078, 0.0308, 0.8274], ["O", 0.455, 0.267, 0.6523], ["N", 0.0916, 0.2771, 0.8954], ["O", 0.1381, 0.3123, 0.5328], ["Nb", 0.6964, 0.0082, 0.7231], ["O", 0.7278, 0.4464, 0.2518], ["O", 0.6757, 0.5775, 0.8026], ["O", 0.797, 0.1218, 0.7726], ["Hf", 0.9977, 0.1933, 0.5074], ["O", 0.6191, 0.7709, 0.6043], ["O", 0.2877, 0.3381, 0.0538], ["Hf", 0.435, 0.6623, 0.0187], ["O", 0.9708, 0.6127, 0.9322], ["N", 0.6501, 0.0219, 0.548], ["Nb", 0.5402, 0.3822, 0.5588], ["N", 0.2726, 0.916, 0.5314], ["O", 0.3874, 0.1417, 0.0769], ["O", 0.5533, 0.7906, 0.0548], ["O", 0.3345, 0.5722, 0.1275], ["N", 0.849, 0.2741, 0.4436], ["O", 0.572, 0.5533, 0.0642], ["Nb", 0.721, 0.4212, 0.8283], ["N", 0.6428, 0.8796, 0.8266], ["O", 0.4881, 0.514, 0.6361], ["O", 0.6107, 0.2779, 0.4358], ["O", 0.0694, 0.8533, 0.0548], ["O", 0.6784, 0.4856, 0.5025], ["Nb", 0.5292, 0.248, 0.8008], ["Nb", 0.9876, 0.9149, 0.7031], ["Nb", 0.8564, 0.9319, 0.3254], ["Nb", 0.6625, 0.4252, 0.0894], ["N", 0.2339, 0.0263, 0.9523], ["Hf", 0.7169, 0.1511, 0.425], ["O", 0.1259, 0.5516, 0.2443], ["O", 0.3704, 0.1698, 0.3244], ["Nb", 0.187, 0.8777, 0.9276], ["O", 0.4224, 0.6147, 0.856], ["Nb", 0.2736, 0.2899, 0.4227], ["O", 0.2932, 0.1325, 0.5146], ["Nb", 0.2489, 0.1912, 0.9483], ["O", 0.3056, 0.783, 0.9783], ["O", 0.8739, 0.3411, 0.8602], ["Nb", 0.2052, 0.4721, 0.1301], ["N", 0.6563, 0.3402, 0.7015], ["O", 0.28, 0.4343, 0.7181], ["O", 0.5284, 0.3345, 0.1684], ["O", 0.042, 0.7814, 0.6228], ["O", 0.2067, 0.9104, 0.7516], ["O", 0.0926, 0.1743, 0.3565], ["Nb", 0.3877, 0.2602, 0.1742], ["O", 0.803, 0.4691, 0.0121], ["O", 0.5653, 0.0946, 0.7894], ["O", 0.9837, 0.2391, 0.6791], ["Nb", 0.6047, 0.876, 0.4822], ["Nb", 0.9521, 0.1817, 0.8482], ["Hf", 0.0179, 0.6453, 0.3271], ["O", 0.2201, 0.1739, 0.7499], ["O", 0.1569, 0.1639, 0.1091], ["O", 0.15, 0.5088, 0.9802], ["O", 0.9354, 0.039, 0.2097], ["O", 0.9012, 0.1365, 0.0017]]}, "run_times": ["r²SCAN and HSE06 on the channel's crystal in our DFT code (4 atoms): 11 s on 16 vCPUs (Intel Xeon).", "melt and quench of the insulator on the channel with PET-MAD, 10 runs (284 atoms): 908 to 1,603 s each on 16 vCPUs (AMD EPYC).", "r²SCAN relaxation of the stack in our DFT code, 10 runs (374 atoms): 528 to 2,348 s each on 16 vCPUs (Intel Xeon).", "melt, quench and vibrations of the glass with PET-MAD, on its energy's gradient, 6 runs (99 atoms): 1,814 to 4,897 s each on 4 vCPUs (AMD EPYC, Intel Xeon).", "r²SCAN relaxation of the glass in our DFT code, 6 runs (99 atoms): 146 to 607 s each on 16 vCPUs (AMD EPYC, Intel Xeon).", "levels of the glass in our DFT code, once with HSE06 and twice with dielectric-dependent PBE0, 6 runs (99 atoms): 268 to 704 s each on 16 vCPUs (AMD EPYC, Intel Xeon)."]}